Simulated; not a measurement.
{"formula": "Sc2Si2O7", "space_group": "Fd-3m", "property": "Raman spectrum", "method": {"name": "harmonic modes at Γ, from force constants, Born charges and Raman tensors by perturbation theory in r²SCAN, with Placzek's formula for a powder's areas at 532 nm and 300 K, off resonance", "program": "The DFT code, with our own scripts for the modes, their symmetries and their areas", "known_error": "In our tests on 40 insulators, half of 110 measured Raman lines were met within 1.4%, and nine in ten within 7%; none of those crystals had an imaginary mode at Γ."}, "notes": ["Strongest means of largest area. Widths aren't calculated, and a narrow line may stand taller.", "Only a few kinds of bond are examined in naming a mode's motion, so it may also stretch others.", "The remaining notes are on the crystal's structure and ground state.", "The measured crystal that matches it was made under high pressure, and may be only metastable at normal pressure.", "A real form can lie above another if it is made at high pressure or temperature. DFT can also misrank two forms, as r²SCAN puts rutile above anatase, and hcp Co above bcc.", "The gap in r²SCAN is typically 20 to 30% too narrow, by our tests."], "caution": "Some of these results are doubtful; see the notes after them.", "values": {"lines_allowed_by_symmetry": 6, "strongest_line_cm-1": null, "strongest_line_percent_of_area": null, "strongest_line_efficiency_1e-9_per_cm_per_sr": null, "total_efficiency_1e-9_per_cm_per_sr": null, "lines": [{"frequency_cm-1": 385, "symmetry": "T2g", "area_percent_of_strongest": null, "kinetic_energy_and_motion": "O 100%"}, {"frequency_cm-1": 424, "symmetry": "Eg", "area_percent_of_strongest": null, "kinetic_energy_and_motion": "O 100%"}, {"frequency_cm-1": 545, "symmetry": "T2g", "area_percent_of_strongest": null, "kinetic_energy_and_motion": "O 100%"}, {"frequency_cm-1": 649, "symmetry": "A1g", "area_percent_of_strongest": null, "kinetic_energy_and_motion": "O 100%"}, {"frequency_cm-1": 657, "symmetry": "T2g", "area_percent_of_strongest": null, "kinetic_energy_and_motion": "O 100%"}, {"frequency_cm-1": 879, "symmetry": "T2g", "area_percent_of_strongest": null, "kinetic_energy_and_motion": "O 100%; stretches Si–O"}], "optical_modes_by_where_symmetry_allows_them": {"Raman": "A1g + Eg + 4T2g", "infrared": "7T1u", "neither Raman nor infrared": "3A2u + 3Eu + 2T1g + 4T2u"}, "mean_electronic_permittivity": 4.11}, "structure": {"origin_choice": 2, "cell": {"a": 9.286}, "sites": [["Sc", "16c", 0, 0, 0], ["Si", "16d", 0.5, 0.5, 0.5], ["O", "8a", 0.125, 0.125, 0.125], ["O", "48f", 0.4261, 0.125, 0.125]], "relaxed_in": "r²SCAN", "starting_structure": "a measured one from the Crystallography Open Database"}, "ground_state": {"method": "r²SCAN", "program": "dft", "energy_above_hull_meV_per_atom": 68, "magnetic_order": "none"}, "notes_on_the_results": {"notes": ["By the unsettled areas, the line of largest area, at 545 cm⁻¹ and of symmetry T2g, has an efficiency of 52.7 × 10⁻⁹ per cm and steradian, and 40% of the area of all the lines. Together, they have 133 × 10⁻⁹ per cm and steradian.", "The line at 657 cm⁻¹ is 87% as strong as the strongest, so a small error could make them change places.", "No strongest line or area counts as a value, since the structure is unstable as calculated.", "For the three strongest lines by the unsettled areas, the sites with at least 15% of the kinetic energy are: O1 (51%) and O2 (49%) in the T2g line at 545 cm⁻¹; O2 (52%) and O1 (48%) in the T2g line at 657 cm⁻¹; O2 (100%) in the A1g line at 649 cm⁻¹. An element's sites are numbered in the structure's order.", "An imaginary frequency means that in r²SCAN the crystal would distort along that vibration. Moving the atoms along the vibration at 27i cm⁻¹ would lower the space group to I-42d, R32 or Ima2, or further, depending on how its components are combined.", "An imaginary mode, T2u at 27i cm⁻¹, isn't Raman-active, and so isn't among the lines.", "Its harmonic spectrum, by frozen waves, has a mode of 32i cm⁻¹ at L, so the crystal may distort at 0 K, and all of this is for the undistorted structure.", "The remaining notes are on the crystal's structure and ground state.", "The crystal lies 68 meV per atom above another structure of this formula, a measured one (COD 1528085) in space group C2/m."]}, "run_times": {"this_property": ["r²SCAN DFPT Γ-point phonons, permittivity and Born charges with their ground state (22 atoms, 4×4×4 k-mesh, further k-points of its own for the field's response): 33 s on 16 vCPUs (AMD EPYC).", "r²SCAN DFPT Raman tensors and χ⁽²⁾ with their ground state (22 atoms, 3×3×3 k-mesh, further k-points of its own for the field's response): 20 s on 16 vCPUs (AMD EPYC).", "Together these used 14 vCPU-minutes."]}}